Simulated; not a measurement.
{"formula": "K2CuNbS4", "space_group": "Fddd", "property": "the gap and the moments in HISS, a hybrid with two range separations", "method": {"name": "a middle-range hybrid, starting from the crystal as relaxed in r²SCAN+rVV10", "program": "dft", "run_in": "HISS", "in_general": "HISS has exact exchange only at middle range (Lucero et al., 2012). Spin–orbit coupling and zero-point motion are left out. Allowing for those, in our tests it usually beat HSE06 in main-group semiconductors above 1.5 eV (tetrahedral ones mostly within 0.3), copper and silver halides, and wide-gap ionic crystals, though there it stays too narrow. Narrower gaps were too wide, and transition-metal oxides' by up to 3 eV. The DFT code gives the levels and the moments, and our own scripts find the band edges among them.", "caveats": ["The authors of HISS fitted its three parameters partly to the band gaps of a small set of solids, and this crystal may have been among them."]}, "notes": ["The DFT code calculated the crystal as relaxed in r²SCAN+rVV10, with no atom moved, in HISS, which has exact exchange only at middle range, on PBE: at most 36%, where two electrons are 0.8 Å apart, and none where they meet or are far apart."], "values": {"band_gap_by_HISS_in_eV": 3.36, "excess_of_the_least_direct_gap_over_the_band_gap_by_HISS_in_eV": 0.2}, "structure": {"origin_choice": 2, "cell": {"a": 5.525, "b": 12.969, "c": 22.868}, "sites": [["K", "16g", 0.125, 0.125, 0.446], ["Cu", "8a", 0.125, 0.125, 0.125], ["Nb", "8b", 0.125, 0.125, 0.625], ["S", "32h", 0.1196, 0.2732, 0.9313]], "relaxed_in": "r²SCAN+rVV10", "starting_structure": "a measured one from the Crystallography Open Database"}, "notes_on_the_results": {"notes": ["Band gap (HISS): 3.36 eV, indirect, from a point near k = (0.47, 0, 0) to a point near k = (0, 0, 0.72). The least direct gap is 3.56 eV, at a point near k = (0.47, 0, 0). r²SCAN+rVV10's own gap is 2.20 eV, and its least direct gap is 2.41 eV. Here k is in the reciprocal axes of the conventional cell."]}, "run_times": {"this_calculation": ["HISS single point with band energies (16 atoms, 30 k-points, bands at 5 k-points): 2.4 min on 16 vCPUs (AMD EPYC)."]}}